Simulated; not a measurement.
{"formula": "Si5H8Cl4", "space_group": "I-4", "property": "relaxed structure and formation energy", "method": {"name": "r²SCAN+rVV10", "program": "dft", "known_error": "On molecular and organic crystals with hydrogen in our tests, none with a Hubbard U, it put 14 formation energies 0.1 eV per atom below their measured enthalpies, and made volumes 5% too small, on average. Its competing phases and elements may have used any of our builds. Put on one zero, their energies agreed within 0.13 meV per atom in nine of ten, but about one magnetic run in fifty ended in another state."}, "notes": ["A learned potential took the relaxation's first steps, and DFT finished it. No distortion of lower symmetry was looked for, except any that an order of spins or orbitals brings, so the crystal may be unstable against one.", "The hull is built from a list of measured and predicted phases of these elements, in the same method. Most of those were relaxed by a learned potential and then loosely by DFT, which in a few left the potential's cell as it was.", "The formation energy leaves out zero-point energy, which matters with so much hydrogen.", "The cohesive energy is relative to free atoms, and not to free molecules.", "A label such as Si1 counts that element's sites, in the structure's order.", "The formation energy is relative to diamond Si, H₂ molecules and Cl₂ molecules.", "Our list of phases has no other structure of this formula, so none was compared.", "In a crystal of molecules, the gap in r²SCAN+rVV10 was typically 35 to 45% narrower than by G₀W₀ in our tests."], "values": {"formation_energy_eV_per_atom": -0.422, "energy_above_hull_meV_per_atom": 32, "cohesive_energy_eV_per_atom": 3.25, "band_gap_eV": 4.01, "gap_is_direct": true, "least_direct_gap_eV": 4.01, "density_g_per_cm3": 1.69, "volume_Å3_per_atom": 16.75, "magnetic_order": "none", "dimensions_of_bonding": 0, "is_polar": false, "nearest_neighbours_Å": {"Si–H": 1.48, "Si–Cl": 2.09, "Si–Si": 2.35}, "neighbours": {"Si1": "4 Si at 2.35 Å [tetrahedron]", "Si2": "2 H at 1.48 Å (111° apart), 1 Cl at 2.09 Å and 1 Si at 2.35 Å (Cl–Si–Si 109°) [SiH₂Cl, with angles of 105, 107 and 111°]", "H1": "1 Si at 1.48 Å", "H2": "1 Si at 1.48 Å", "Cl": "1 Si at 2.09 Å"}, "lowest_mixture_of_other_formulas": [{"formula": "SiH2Cl2", "space_group": "C2/c", "share_of_atoms": 0.588, "formation_energy_eV_per_atom": -0.77, "structure_is_from": "our own calculations"}, {"formula": "H2", "space_group": "I4/mmm", "share_of_atoms": 0.235, "formation_energy_eV_per_atom": -0.004, "structure_is_from": "the Materials Project"}, {"formula": "Si", "share_of_atoms": 0.176}], "energy_above_that_mixture_meV_per_atom": 32}, "measured": ["Measured at 150 K: a = 9.182 Å and c = 7.035 Å (Stueger et al., Inorganic Chemistry, 2012; COD 4329335). The relaxed volume is 4.0% smaller. In the measured cell, the relaxed fractional coordinates put every atom but H within 0.06 Å of its measured place, and every H within 0.16 Å. A measured place of H is often rough, above all where it was found with X-rays, which hardly see H and put it too near the atom that it is bonded to.", "Measured: volume 17.44 Å³/atom (150 K, diffraction)."], "structure": {"cell": {"a": 9.075, "c": 6.914}, "sites": [["Si", "2a", 0, 0, 0], ["Si", "8g", 0.0681, 0.1945, 0.2051], ["H", "8g", 0.0094, 0.174, 0.4029], ["H", "8g", 0.0267, 0.3412, 0.1286], ["Cl", "8g", 0.193, 0.7033, 0.7636]], "relaxed_in": "r²SCAN+rVV10", "before_relaxation": {"source": "a measured one from the Crystallography Open Database", "space_group": "I-4", "cell": {"a": 9.182, "c": 7.035}, "sites": [["Si", "2a", 0, 0, 0], ["Si", "8g", 0.0694, 0.1914, 0.2012], ["H", "8g", 0.014, 0.177, 0.382], ["H", "8g", 0.028, 0.328, 0.128], ["Cl", "8g", 0.1885, 0.7059, 0.7688]]}}, "notes_on_the_results": {"notes": ["The strongest bonds, judged by their lengths, form separate Si₅H₈Cl₄ groups, and the shortest contact between those is H–H at 2.61 Å. Between atoms other than H it is Si–Cl at 3.43 Å.", "No moments survive from a start with parallel spins.", "The band gap is direct, at the zone-boundary point k = (0.5, 0.5, 0). Here k is in the reciprocal axes of the conventional cell."]}, "run_times": {"relaxation_and_ground_state": ["r²SCAN+rVV10 single point (17 atoms, 32 k-points, spin-polarised): 12 s on 4 vCPUs (AMD EPYC).", "r²SCAN+rVV10 relaxation, 2 runs (17 atoms): 9 s (160 k-points, 2 steps) and 13 s (32 k-points, 11 steps) on 16 vCPUs (AMD EPYC).", "r²SCAN+rVV10 single point with band energies (17 atoms, 32 k-points, bands at 43 k-points): 9 s on 16 vCPUs (AMD EPYC).", "r²SCAN+rVV10 single point with band energies (17 atoms, 32 k-points, bands at 6 k-points): 9 s on 4 vCPUs (AMD EPYC).", "Together these used 9.7 vCPU-minutes."]}}